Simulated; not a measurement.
{"formula": "ScPO4", "space_group": "I4_1/amd", "property": "relaxed structure and ground state", "method": {"name": "HSEsol", "program": "dft", "in_general": "The crystal is relaxed with density functional theory in a plane-wave PAW code, using HSEsol, a hybrid of PBEsol with a quarter of exact exchange at short range, with spin. DFT starts from a learned potential's guess (PET-MAD or PET-OMat) where that lies near the starting structure, and from the starting structure too where the guess goes far. A few collinear magnetic orders are tried wherever a moment survives, and the relaxation keeps the starting symmetry unless such an order lowers it. All this is at 0 K, for perfectly ordered crystals, without zero-point energy, spin–orbit coupling, a Hubbard U or long-range dispersion forces. Here r²SCAN relaxes each crystal first and searches its magnetic orders. HSEsol then relaxes it again on a coarser k-mesh, and its energy is corrected to the usual mesh by the change that r²SCAN shows between the two. In HSE06, where we tested it, that leaves an error of about 2 meV per atom in an insulator, and up to 20 in a metal. Where both functionals give a crystal no moments and a gap of over 0.15 eV, and r²SCAN shows that the coarser mesh displaces its structure, that is corrected in the same way.", "caveats": ["HSEsol keeps HSE06's screening length, which HSE06's authors chose partly by its agreement with 13 solids' measured band gaps, and this crystal may have been among them."]}, "structure": {"origin_choice": 2, "cell": {"a": 6.541, "c": 5.746}, "sites": [["Sc", "4a", 0, 0.75, 0.125], ["P", "4b", 0, 0.25, 0.375], ["O", "16h", 0, 0.0695, 0.2059]], "relaxed_in": "HSEsol", "starting_structure": "a measured one from the Crystallography Open Database", "before_relaxation": {"space_group": "I4_1/amd", "origin_choice": 2, "cell": {"a": 6.589, "c": 5.806}, "sites": [["Sc", "4a", 0, 0.75, 0.125], ["P", "4b", 0, 0.25, 0.375], ["O", "16h", 0, 0.07, 0.2067]]}}, "values": {"volume_Å3_per_atom": 10.24, "density_g_per_cm3": 3.78, "formation_energy_eV_per_atom": -3.169, "band_gap_eV": 6.8, "least_direct_gap_eV": 7.12, "magnetic_order": "none"}, "measured": ["Measured at an unlisted temperature: a = 6.589 Å and c = 5.806 Å (Bernhard et al., American Mineralogist 83, 625, 1998; COD 9001949). The relaxed volume is 2.5% smaller. In the measured cell, the relaxed fractional coordinates put every atom within 0.01 Å of its measured place."], "notes_on_the_results": {"notes": ["Relaxed ScPO₄: space group I4_1/amd, 12 atoms in the primitive cell, 10.24 Å³ per atom, 3.78 g/cm³", "Neighbours: Sc has 8 O (4 at 2.14 and 4 at 2.24 Å) [distorted ScO₈ triangular dodecahedron]. P has 4 O at 1.53 Å. O has 1 P at 1.53 Å and 2 Sc at 2.14 and 2.24 Å. The shortest Sc–Sc distance is 3.57 Å.", "Formation energy: −3.169 eV per atom, from hcp Sc (space group P6_3/mmc, ferromagnetic in the lowest state that our search found in HSEsol, unlike the real metal), black P (space group Cmce; measured enthalpies usually start from red P or else from white P, which lies higher) and O₂ molecules.", "Magnetism: no moments.", "r²SCAN had relaxed the crystal to 10.49 Å³ per atom.", "Band gap (HSEsol): 6.80 eV, indirect, from Γ to a point near k = (0.57, 0.43, 0.43). The least direct gap is 7.12 eV, at Γ. On this structure r²SCAN's gap is 5.34 eV, and its least direct gap is 5.58 eV. Here k is in the reciprocal axes of the conventional cell."]}, "run_times": {"this_calculation": ["r²SCAN single point, 4 runs (12 atoms): from 3 s (3×3×3 k-mesh) to 9 s (72 k-points, spin-polarised) on 4 vCPUs (AMD EPYC), summing to 25 s.", "r²SCAN relaxation (12 atoms, 72 k-points, 6 steps): 7 s on 4 vCPUs (AMD EPYC).", "HSEsol relaxation (12 atoms, 3×3×3 k-mesh, 4 steps): 27 s on 16 vCPUs (Intel Xeon).", "r²SCAN single point with band energies, 3 runs (12 atoms, 72 k-points): from 4 s (bands at 27 k-points) to 6 s (bands at 60 k-points) on 4 vCPUs (AMD EPYC), summing to 15 s.", "HSEsol single point with band energies (12 atoms, 45 k-points, bands at 3 k-points): 88 s on 16 vCPUs (Intel Xeon).", "Together these used 34 vCPU-minutes."]}}